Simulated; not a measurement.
{"formula": "MgMnV4O12", "space_group": "C2", "property": "relaxed structure and formation energy", "method": {"name": "r²SCAN+U (U = 1.7 eV on Mn and 1 eV on V)", "program": "dft", "known_error": "On oxides and halides with a U in our tests, it missed measured formation enthalpies by 0.03 eV per atom and volumes by 1% on average. Its competing phases and elements may have used any of our builds. Put on one zero, their energies agreed within 0.13 meV per atom in nine of ten, but about one magnetic run in fifty ended in another state."}, "notes": ["The hull is built from a list of measured and predicted phases of these elements, in the same method. Most of those were relaxed by a learned potential and then loosely by DFT, which in a few left the potential's cell as it was.", "The energies of the metals with a U, and of O₂, F₂ and Cl₂, each have a shift that is fitted to measured formation enthalpies.", "A label such as V1 counts that element's sites, in the structure's order.", "The formation energy is relative to hcp Mg, Mn's fitted energy, V's fitted energy and O₂'s fitted energy.", "In our tests on oxides of divalent Mn or Ni, the gap in r²SCAN with a U was mostly too narrow, by up to 1.8 eV.", "r²SCAN+U can choose the wrong magnetic order, or give one to a crystal that really has none."], "caution": "Some of these results are doubtful; see the notes after them.", "values": {"formation_energy_eV_per_atom": -2.441, "energy_above_hull_meV_per_atom": 0, "band_gap_eV": 1.92, "gap_is_direct": false, "least_direct_gap_eV": 1.96, "density_g_per_cm3": 3.18, "volume_Å3_per_atom": 13.76, "magnetic_order": "ferromagnetic", "kind_of_order_is_decided_in_this_method": false, "net_moment_μB_per_formula_unit": 5.0, "dimensions_of_bonding": 3, "is_polar": true, "nearest_neighbours_Å": {"V–O": 1.64, "Mg–O": 2.06, "Mn–O": 2.08}, "neighbours": {"Mg": "6 O (2 at 2.06, 2 at 2.12 and 2 at 2.14 Å) [MgO₆ octahedron, angles 80 to 97°]", "Mn": "6 O (2 at 2.08, 2 at 2.16 and 2 at 2.19 Å) [MnO₆ octahedron, angles 78 to 98°]", "V1 and V2": "4 O at 1.64 to 1.77 Å [VO₄ tetrahedron]", "O1 and O2": "1 V at 1.69 Å, 1 Mg at 2.12 to 2.14 Å and 1 Mn at 2.16 to 2.19 Å", "O3 and O4": "2 V at 1.77 Å (139 to 142° apart)", "O5": "1 V at 1.64 Å and 1 Mg at 2.06 Å", "O6": "1 V at 1.64 Å and 1 Mn at 2.08 Å (V–O–Mn 147°)"}, "shortest_distances_of_other_pairs_Å": {"Mg–Mn": 3.31, "V–V": 3.31, "Mg–V": 3.36, "Mn–V": 3.38}, "lowest_mixture_of_other_formulas": [{"formula": "MgV2O6", "space_group": "C2/c", "share_of_atoms": 0.5, "formation_energy_eV_per_atom": -2.549, "structure_is_by_analogy": true}, {"formula": "MnV2O6", "space_group": "C2/m", "share_of_atoms": 0.5, "formation_energy_eV_per_atom": -2.333, "structure_is_from": "the Materials Project"}], "energy_above_that_mixture_meV_per_atom": 0}, "structure": {"cell": {"a": 10.07, "b": 9.054, "c": 5.814, "beta": 110.85}, "sites": [["Mg", "2a", 0, 0, 0], ["Mn", "2b", 0, 0.8253, 0.5], ["V", "4c", 0.2017, 0.3229, 0.9932], ["V", "4c", 0.2032, 0.5014, 0.4971], ["O", "4c", 0.1182, 0.9897, 0.383], ["O", "4c", 0.1196, 0.835, 0.8957], ["O", "4c", 0.1366, 0.407, 0.6996], ["O", "4c", 0.1413, 0.4191, 0.202], ["O", "4c", 0.1466, 0.1511, 0.9734], ["O", "4c", 0.1503, 0.6743, 0.4736]], "relaxed_in": "r²SCAN+U (U = 1.7 eV on Mn and 1 eV on V)", "before_relaxation": {"source": "a calculated one from the Materials Project", "space_group": "P1", "cell": {"a": 6.098, "b": 6.883, "c": 7.043, "alpha": 80.7, "beta": 73.48, "gamma": 72.1}, "sites": [["Mg", "1a", 0, 0, 0], ["Mn", "1a", 0.4026, 0.0513, 0.0773], ["V", "1a", 0.3399, 0.5242, 0.213], ["V", "1a", 0.3858, 0.9015, 0.6021], ["V", "1a", 0.8583, 0.3356, 0.3801], ["V", "1a", 0.8855, 0.7124, 0.7707], ["O", "1a", 0.0029, 0.1648, 0.1978], ["O", "1a", 0.0699, 0.4782, 0.3727], ["O", "1a", 0.1711, 0.7595, 0.6402], ["O", "1a", 0.2661, 0.7711, 0.1017], ["O", "1a", 0.2796, 0.0632, 0.7906], ["O", "1a", 0.4267, 0.0256, 0.3745], ["O", "1a", 0.4377, 0.351, 0.0438], ["O", "1a", 0.5717, 0.4917, 0.3362], ["O", "1a", 0.6698, 0.7422, 0.6301], ["O", "1a", 0.7616, 0.8899, 0.956], ["O", "1a", 0.8145, 0.2039, 0.5953], ["O", "1a", 0.9299, 0.4839, 0.8815]]}}, "notes_on_the_results": {"notes": ["DFT reaches this structure both by itself and after a learned potential has taken the relaxation's first steps. No distortion of lower symmetry was looked for, except any that an order of spins or orbitals brings, so the crystal may be unstable against one.", "The crystal's relaxation began in space group P1 with 18 atoms in the primitive cell, and ended within 0.03 Å of the higher symmetry of space group C2.", "Through its 6 O, Mg shares edges with 2 Mn, and corners with 6 V. Through its 6 O, Mn shares edges with 2 Mg, and corners with 6 V. Through its 4 O, V1 shares corners with 2 Mg, 1 Mn and 2 V (V–O–V 139 to 142°). Through its 4 O, V2 shares corners with 1 Mg, 2 Mn and 2 V (V–O–V 139 to 142°).", "The MgV₂O₆ in the mixture lies 12 meV per atom below a measured form, which is in space group C2/m (COD 1522587).", "Another structure of this formula, one from the Materials Project in space group P1, lies 77 meV per atom above the crystal.", "The magnetic order is undecided, since the lowest states are too close to rank with confidence.", "The gap depends on the order: in r²SCAN+U and on the same k-points, another state, with opposed spins and no net moment, has a gap that is 0.06 eV wider.", "Occupations of the d shells' natural orbitals, out of 1 for each spin, with U = 1.7 eV on Mn and 1 eV on V: Mn, majority 0.99 × 3, 0.95 × 2 and minority 0.10, 0.09, 0.03 × 3; V2, majority 0.38, 0.36, 0.34, 0.32, 0.28 and minority 0.35, 0.34, 0.31, 0.28, 0.26; V1, majority 0.36 × 2, 0.33, 0.30, 0.29 and minority 0.36, 0.35, 0.32, 0.28, 0.26.", "The band gap is indirect, from a point near k = (0.23, 0, −0.38) to a point near k = (0.75, 0.04, −0.34). Both edges of the gap belong to the majority spin. The least direct gap within one spin lies at a point near k = (0.3, 0.04, −0.43). Here k is in the reciprocal axes of the conventional cell."]}, "run_times": {"relaxation_and_ground_state": ["The learned potential PET-OMat, first guess at the structure, which DFT may not use (18 atoms): 16 s on 4 vCPUs (AMD EPYC).", "r²SCAN+U single point, 14 runs (spin-polarised): from 10 s (18 atoms, 36 k-points, light settings) to 3.5 min (72 atoms, 54 k-points) on 16 vCPUs (AMD EPYC), summing to 7.0 min.", "r²SCAN+U relaxation, 9 runs (spin-polarised): from 13 s (18 atoms, 36 k-points, 2 steps) to 95 s (72 atoms, 12 k-points, 7 steps) on 16 vCPUs (AMD EPYC), summing to 6.8 min.", "r²SCAN+U single point with band energies, 3 runs (18 atoms, 216 k-points, spin-polarised): from 45 s (bands at 15 k-points) to 69 s (bands at 155 k-points) on 16 vCPUs (AMD EPYC), summing to 2.7 min.", "Together these used 4.4 vCPU-hours."]}}